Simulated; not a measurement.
{"series": "Na on Si's site in different crystals, at a charge of 0, as a scatterer of heat", "what_changes": "the host, in order of its own conductivity", "about": "These values are gathered from the members' own records, and the series may have further members that aren't given here. A pair of members is compared in the methods that have both. The methods disagree on it if two put it in opposite orders, each by more than any stated margin, and it's otherwise too close to tell if one is within that margin. Signs are counted likewise. A percentage is null where the mean size is within the margin. Agreement between methods doesn't show that they're right.", "quantities": [{"quantity": "the thermal resistivity that 1e20 defects per cm³ add at 300 K, in m K/kW", "methods_and_checks": ["Each value is from VASP's force constants in that method, our T-matrix for one defect, and phono3py's Boltzmann equation, with our own sum over the three lowest branches. HSE06 and PBEsol take part of their force constants from r²SCAN, so the three aren't independent. Scattering by free carriers is left out, and for dopants that give them the measured added resistivity is typically four times r²SCAN's. For other impurities r²SCAN's is typically off by a factor of 1.6, either way. Both missed our pass mark of 1.5. Defects nearly always lower the conductivity, so the tally of signs says little here."], "members": [{"member": "4H-SiC", "note": "It's at 2a (0, 0, 0).", "r²SCAN": 3.61, "HSE06": 3.64, "PBEsol": 3.91}, {"member": "3C-SiC", "r²SCAN": 2.94, "HSE06": 3.0, "PBEsol": 3.26}], "agreement": {"all methods": {"on_each_member's_sign": {"agree": 2, "disagree": 0}, "on_each_pair's_order": {"agree": 1, "disagree": 0}}, "HSE06 against r²SCAN": {"on_each_member's_sign": {"agree": 2, "disagree": 0}, "on_each_pair's_order": {"agree": 1, "disagree": 0}, "mean_difference": 0.045, "mean_absolute_difference_as_percent_of_the_mean_size": 1.4, "mean_absolute_difference_in_changes_between_members_as_percent_of_their_mean_size": 4.5}, "PBEsol against r²SCAN": {"on_each_member's_sign": {"agree": 2, "disagree": 0}, "on_each_pair's_order": {"agree": 1, "disagree": 0}, "mean_difference": 0.31, "mean_absolute_difference_as_percent_of_the_mean_size": 9.5, "mean_absolute_difference_in_changes_between_members_as_percent_of_their_mean_size": 3.0}}}, {"quantity": "the fall in the conductivity, as a mean over directions, at 300 K with 1e20 defects per cm³, in per cent", "methods_and_checks": ["Each value is from VASP's force constants in that method, our T-matrix for one defect, and phono3py's Boltzmann equation, with our own sum over the three lowest branches. HSE06 and PBEsol take part of their force constants from r²SCAN, so the three aren't independent. Scattering by free carriers is left out, and for dopants that give them the measured added resistivity is typically four times r²SCAN's. For other impurities r²SCAN's is typically off by a factor of 1.6, either way. Both missed our pass mark of 1.5. Defects nearly always lower the conductivity, so the tally of signs says little here."], "members": [{"member": "4H-SiC", "note": "It's at 2a (0, 0, 0).", "r²SCAN": 59.8, "HSE06": 62.3, "PBEsol": 61.8}, {"member": "3C-SiC", "r²SCAN": 58.4, "HSE06": 60.8, "PBEsol": 60.1}], "agreement": {"margin": 1.0, "all methods": {"on_each_member's_sign": {"agree": 2, "disagree": 0}, "on_each_pair's_order": {"agree": 1, "disagree": 0}}, "HSE06 against r²SCAN": {"on_each_member's_sign": {"agree": 2, "disagree": 0}, "on_each_pair's_order": {"agree": 1, "disagree": 0}, "mean_difference": 2.45, "mean_absolute_difference_as_percent_of_the_mean_size": 4.1, "mean_absolute_difference_in_changes_between_members_as_percent_of_their_mean_size": 7.1}, "PBEsol against r²SCAN": {"on_each_member's_sign": {"agree": 2, "disagree": 0}, "on_each_pair's_order": {"agree": 1, "disagree": 0}, "mean_difference": 1.85, "mean_absolute_difference_as_percent_of_the_mean_size": 3.1, "mean_absolute_difference_in_changes_between_members_as_percent_of_their_mean_size": 21.4}}}, {"quantity": "the guest's mean stiffness against being moved alone, as a change in per cent from that of the atom that it replaces", "methods_and_checks": ["Each value is from VASP's force constants in that method, our T-matrix for one defect, and phono3py's Boltzmann equation, with our own sum over the three lowest branches. HSE06 and PBEsol take part of their force constants from r²SCAN, so the three aren't independent. Scattering by free carriers is left out, and for dopants that give them the measured added resistivity is typically four times r²SCAN's. For other impurities r²SCAN's is typically off by a factor of 1.6, either way. Both missed our pass mark of 1.5."], "members": [{"member": "4H-SiC", "note": "It's at 2a (0, 0, 0).", "r²SCAN": -70.0, "HSE06": -71.0, "PBEsol": -70.0}, {"member": "3C-SiC", "r²SCAN": -69.0, "HSE06": -71.0, "PBEsol": -70.0}], "agreement": {"margin": 2.0, "all methods": {"on_each_member's_sign": {"agree": 2, "disagree": 0}, "on_each_pair's_order": {"agree": 0, "disagree": 0, "too_close_to_tell": 1}}, "HSE06 against r²SCAN": {"on_each_member's_sign": {"agree": 2, "disagree": 0}, "on_each_pair's_order": {"agree": 0, "disagree": 0, "too_close_to_tell": 1}, "mean_difference": -1.5, "mean_absolute_difference_as_percent_of_the_mean_size": 2.2, "mean_absolute_difference_in_changes_between_members_as_percent_of_their_mean_size": null}, "PBEsol against r²SCAN": {"on_each_member's_sign": {"agree": 2, "disagree": 0}, "on_each_pair's_order": {"agree": 0, "disagree": 0, "too_close_to_tell": 1}, "mean_difference": -0.5, "mean_absolute_difference_as_percent_of_the_mean_size": 0.7, "mean_absolute_difference_in_changes_between_members_as_percent_of_their_mean_size": null}}}]}